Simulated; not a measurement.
{"fragment": "RuCl3", "formula": "RuCl3", "face": "CsCl-type RuSi(110)", "about": "Part of a network of reactions for the thermal atomic layer deposition of RuSi on itself. The slab was cut from the crystal at rev-vdW-DF2's lattice (a = 2.931 Å), and is 6.3 Å thick, with its lowest 50% of atoms held and Ru and Si outermost. In rev-vdW-DF2 it had the lowest surface energy of 8 endings of 5 low-index faces that aren't polar, each in its smallest cell, at chemical potentials midway between those of the film's equilibria with its two neighbouring solids. In rev-vdW-DF2's tests of this slab with Cl, CO and an adatom, a finer k-mesh than the energies' moved an energy of adsorption by up to 0.03 eV (1.5%), a wider cell (where the site was the same) by 0.02 eV (1.1%), and more held layers by 0.04 eV (2.2%), where the percentages are of those energies' mean size. The film is taken to be this form of the crystal, though it may grow in another, or be amorphous.", "method": "Plane-wave PAW DFT. rev-vdW-DF2 made the structures and vibrations, from starts that learned potentials proposed, and r²SCAN+rVV10, optB88-vdW and RPBE are single points on those structures. optB88-vdW is close kin to rev-vdW-DF2, so their agreement shows little, and RPBE has no dispersion, so it binds large fragments too weakly. A star marks what is adsorbed. Each fragment is alone in its cell on a clean face, where a film that grows is crowded and rough. Energies are electronic, with no zero-point energy unless they say so. The slab is Ru32Si32, with its lowest 32 atoms held, in a cell of 0.97 nm² by 22.5 Å, with a dipole correction. Its k-mesh is 2×2 shifted for structures and 3×3 for energies, which are extrapolated from a Gaussian smearing of 0.2 eV. Each energy had a search for lower electronic states. rev-vdW-DF2's also tested for a magnet, and the other methods have spin only where it found one. Free molecules and solids were relaxed in rev-vdW-DF2 too, in cells and meshes of their own, and each method has one cutoff for them and the slab. Atoms count as bonded within 1.22 times the sum of their covalent radii plus 0.1 Å, and hollows of different stacking aren't told apart. Wavenumbers are with the slab held still, so by the reduced mass the stretch of a bond to one of its atoms is too low, by up to about half where that atom is much the lighter.", "search": "The learned potential PET-MAD relaxed 112 starts, which were made by docking it at random sites. It then tried 64 changes to the lowest. Another learned potential relaxed 144 more starts. DFT relaxed 5 of the proposed structures.", "known_errors": ["Against 9 binding energies of H, O and small molecules on Ru, Rh and Ir, derived from measurements, the mean absolute error was 0.33 eV (29% of the mean size) in rev-vdW-DF2, 0.49 (43%) in r²SCAN+rVV10, 0.33 (29%) in optB88-vdW and 0.29 (25%) in RPBE. In rev-vdW-DF2, all of them were too strong. RPBE's error is mostly that of NH₃ and two alkanes, which it binds too weakly or not at all. In rev-vdW-DF2, 7 differences between them of over 0.2 eV (0.61 on average) were 25% off, and 100% had the right sign. So rev-vdW-DF2 missed our pass mark (0.2 eV and 25%, with differences under 50% off and 85% right in sign). Trends between faces are barely tested. No measured case had a halogen, a precursor or a large ligand, or was on Mo or a compound.", "In all 26 whole reactions that were checked against tabulated enthalpies (of metal halides, carbonyls and RuO₄), all four methods put the way from the gaseous precursor to the film too far uphill, by a mean 1.6 to 1.9 eV a molecule (47% to 57% of the mean size). Their spread doesn't show this error, and how it's shared among the steps is unknown.", "A random 75 early fragments were searched again, about three times as hard and from another seed. In rev-vdW-DF2 that found a state over 0.1 eV lower (3% of a mean formation energy) in 6 of them, by at most 0.8 eV. The larger ones among them had had about 50 to 65 starts on PET-MAD, where later ones have 112."], "first_starts_that_became_something_else_on_PET-MAD": {"RuCl2* + Cl*": 53}, "adsorption_energy_eV": {"reaction": "RuCl3(g) → RuCl3*", "unpaired_electrons_in_the_gas": 3, "rev-vdW-DF2": -4.37, "r²SCAN+rVV10": -4.23, "optB88-vdW": -4.28, "RPBE": -2.78, "range": "1.59 eV, 41% of their mean size (0.14 eV without RPBE)", "signs": "agree"}, "formation_energy_eV": {"reaction": "Ru(solid) + 3 HCl(g) → RuCl3* + 1.5 H2(g)", "rev-vdW-DF2": -1.65, "r²SCAN+rVV10": -1.88, "optB88-vdW": -1.83, "RPBE": -0.58, "range": "1.30 eV, 88% of their mean size (0.23 eV without RPBE)", "signs": "agree"}, "desorption": {"about": "Whole, by detailed balance with an ideal gas, assuming that every collision sticks with no barrier, on 15 sites a nm². It may react sooner. The adsorbate's atoms vibrate harmonically on a rigid slab, with imaginary modes and those under 50 cm⁻¹ raised to that, which understates the entropy of what is loosely bound.", "°C": [200, 300, 400], "rev-vdW-DF2_zero_point_change_on_adsorbing_eV": 0.05, "free_energy_of_adsorption_at_10_Pa_eV": {"rev-vdW-DF2": [-2.83, -2.52, -2.21], "r²SCAN+rVV10": [-2.69, -2.38, -2.08], "optB88-vdW": [-2.74, -2.43, -2.13], "RPBE": [-1.24, -0.93, -0.63]}, "log10_rate_constant_per_s": {"rev-vdW-DF2": [-26.3, -18.4, -12.9], "r²SCAN+rVV10": [-24.9, -17.2, -11.9], "optB88-vdW": [-25.4, -17.7, -12.2], "RPBE": [-9.5, -4.5, -1.0], "range": [16.8, 13.9, 11.9], "range_without_RPBE": [1.4, 1.2, 1.0]}}, "in_rev-vdW-DF2": {"bonded": "Ru to 2 Ru and 2 Si; Cl to 1 Ru (×2)", "bonds_to_the_slab_Å": {"Ru1–Si(s)": [2.37, 2.37], "Ru1–Ru(s)": [2.86, 2.86], "Cl2–Ru(s)": [2.37], "Cl3–Ru(s)": [2.37]}, "own_bonds_Å": {"Ru1–Cl2": 2.37, "Ru1–Cl3": 2.37, "Ru1–Cl4": 2.29}, "bader_charge_e": -1.01, "bader_charges_e": {"Ru1": 0.18, "Cl2": -0.39, "Cl3": -0.39, "Cl4": -0.41}, "work_function_eV": {"clean": 5.14, "with_it": 6.03}, "d_band_centre_of_the_bonded_atoms_when_clean_eV": -1.33, "largest_move_of_a_slab_atom_Å": 0.25, "wavenumbers_cm-1": "23 70 78 89 155 170 177 241 268 287 307 351", "poses_and_their_eV_above_it_on_the_structures_mesh": [["Ru to 2 Ru and 2 Si; Cl to 1 Ru (×2)", 0.0], ["Ru to 2 Ru and 2 Si; Cl to 1 Ru (×3)", 0.18]], "structure_Å": "Ru1 0.00 0.00 1.87; Cl2 -1.91 1.35 2.26; Cl3 1.91 -1.35 2.26; Cl4 0.00 0.00 4.17; Si(s) 0.95 1.35 0.17; Si(s) -0.95 -1.35 0.17; Ru(s) 1.69 -1.20 -0.10; Ru(s) -1.69 1.20 -0.10"}, "run_times": ["a search for a fragment's poses with the learned potential PET-MAD (68 atoms): 524 s on 16 vCPUs (AMD EPYC).", "relaxations with a learned potential, and not DFT (68 atoms): 24 s on one shared H100.", "rev-vdW-DF2 relaxation of a slab, 6 runs (64 to 68 atoms): 22 to 308 s each on 16 vCPUs (AMD EPYC).", "rev-vdW-DF2 single point on a slab, with a search for lower electronic states, 3 runs (64 to 68 atoms): 13 to 221 s each on 16 vCPUs (AMD EPYC).", "r²SCAN+rVV10 single point on a slab, with a search for lower electronic states, 2 runs (64 to 68 atoms): 57 to 121 s each on 16 vCPUs (AMD EPYC).", "optB88-vdW single point on a slab, with a search for lower electronic states, 2 runs (64 to 68 atoms): 25 to 45 s each on 16 vCPUs (AMD EPYC).", "RPBE single point on a slab, with a search for lower electronic states, 2 runs (64 to 68 atoms): 15 to 33 s each on 16 vCPUs (AMD EPYC).", "rev-vdW-DF2 force constants of an adsorbate by finite differences in the DFT code (68 atoms): 272 s on 16 vCPUs (AMD EPYC)."]}